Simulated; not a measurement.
{"formula": "KRuInH6", "space_group": "P312", "property": "electric field gradients and quadrupole couplings", "method": {"name": "r²SCAN", "program": "dft", "known_error": "In our tests on 74 crystals, 83 quadrupole couplings of various elements lay typically 10% from the measured ones, and within 25% four times in five, though small ones can be far off."}, "notes": ["The gradients are for atoms at rest. Vzz is the tensor's principal value of largest size. A coupling is the size of eQVzz/h, for the isotope's tabulated quadrupole moment Q (Stone, IAEA, INDC(NDS)-0833, 2021).", "Spin–orbit coupling is left out, which can move the gradients at and beside In. In our tests it moved some heavy elements' by next to nothing, and Bi's in Bi₂Se₃ by over half.", "Our tests had no ²H.", "The remaining notes are on the crystal's structure and ground state.", "The gap in r²SCAN is typically 20 to 30% too narrow, by our tests."], "values": {"sites": {"K": {"Vzz_1e21_V_per_m2": -2.43, "asymmetry": 0.0, "isotope": "39K", "quadrupole_coupling_size_MHz": 3.54, "highest_NQR_line_MHz": 1.77}, "Ru": {"Vzz_1e21_V_per_m2": 0.39, "asymmetry": 0.0, "isotope": "101Ru", "quadrupole_coupling_size_MHz": 4.34, "highest_NQR_line_MHz": 1.3}, "In": {"Vzz_1e21_V_per_m2": 28.6, "asymmetry": 0.0, "Vzz_axis": "along c", "isotope": "115In", "quadrupole_coupling_size_MHz": 534, "highest_NQR_line_MHz": 89.0}, "H": {"Vzz_1e21_V_per_m2": 1.13, "asymmetry": 0.25, "isotope": "2H", "quadrupole_coupling_size_MHz": 0.078, "highest_NQR_line_MHz": 0.063}}}, "structure": {"cell": {"a": 4.713, "c": 6.056}, "sites": [["K", "1a", 0, 0, 0], ["Ru", "1d", "1/3", "2/3", 0.5], ["In", "1f", "2/3", "1/3", 0.5], ["H", "6l", 0.0823, 0.3773, 0.3212]], "relaxed_in": "r²SCAN", "starting_structure": "a calculated one from the Alexandria database"}, "ground_state": {"method": "r²SCAN", "program": "dft", "energy_above_hull_meV_per_atom": 0, "magnetic_order": "none"}, "notes_on_the_results": {"notes": ["By Löwdin's projections, In's p orbital along the axis of Vzz holds 0.41 electrons, and the two across it 0.64 each on average. These counts move charge from anions to cations, so they compare only between sites with like neighbours, and to about 0.03 electron. In our tests such counts followed large changes of a gradient, but not always those of about 10%."]}, "run_times": {"this_property": ["r²SCAN single point with electric field gradients (9 atoms, 384 k-points): 12 s on 4 vCPUs (Intel Xeon).", "r²SCAN single point (9 atoms, 384 k-points): 12 s on 4 vCPUs (Intel Xeon).", "Together these used 96 vCPU-seconds."]}}